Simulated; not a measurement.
{"material": "amorphous SiO₂/largely crystalline HfO₂ with an oxide layer of 75% Sm and 25% Rb", "family": "dipole layers between amorphous silica and largely crystalline hafnia", "design": {"dopant": "Rb", "codopant": "Sm", "share": 75}, "added_cations_1e14_per_cm2": {"Rb": 1.81, "Sm": 5.44}, "method": "Learned potentials made this structure. NEP89 quenched the two films, and PET-MAD relaxed them, and then, with every mass set to 25 u, melted the middle of the stack at 5000 K, held it at 3200 K for 4.5 ps, cooled it to 1400 K in 9 ps and then to 100 K, and relaxed it. r²SCAN in our DFT code at 500 eV (PAW, Γ point, dipole correction) then relaxed it for up to 12 steps, towards 0.12 eV/Å. Atoms tagged 0 stayed where the potentials put them, and those tagged 2 moved as one body. The undoped stacks' and crystalline oxides' values were calculated beforehand in our DFT code, with the same PAW files. A threshold shift is the vacuum step of a blank, which is the same stack with a layer of HfO₂, less this stack's. The learned potential is poor for open 4f shells, so it melted Y in place of Sm, and only the DFT relaxation tells the two apart. There Sm is trivalent, with its 4f electrons held in the core, so their levels are left out of the gap.", "check_against_measurements": "This method missed its check: for six elements, differences between mean shifts were 0.32 V off, where 0.25 was allowed and predicting no change gives 0.44. That supports a large change's direction, and not its size. The other quantities are unchecked. No measured shift was compared for Rb. No measured shift was compared for Sm.", "limits": "There is no silicon channel, gate metal or fixed charge, and the layer was put at the interface by hand. The potentials have no explicit long-range electrostatics. PET-MAD's energies favour large dipoles more than r²SCAN's do, so it probably exaggerates differences between layers. The slab's free faces can set its gap. The melt's height is fixed by an assumed volume for each oxide, which the added thickness mostly repeats.", "note": "This is one small glass. Its step scatters from glass to glass by 0.6 to 1.2 V, depending on the layer, so only the mean of many is a prediction. A state's shares are as our DFT code divides it among the atoms, and another division would give other shares.", "caution": "Some of these results are doubtful; see the notes after them.", "zero_of_the_shifts": "The blank only adds HfO₂ to HfO₂, which should shift nothing, yet its vacuum step lies 0.26 ± 0.05 V from that of the stack with no layer, for an unknown cause. So the zero of these shifts is unsure by about that much, and those from the blank were mostly more negative than the measured ones.", "threshold_shift_of_all_cells_V": {"mean": -0.799, "standard_error": 0.088, "cells": 126, "mean_from_the_stack_with_no_layer": -0.53}, "r2SCAN": {"vacuum_step_hafnia_less_silica_eV": -1.759, "slab_gap_eV": 3.022, "highest_filled_state_shares": {"O": 0.94, "Si": 0.04, "Hf": 0.0, "Sm": 0.01, "Rb": 0.01}, "lowest_empty_state_shares": {"O": 0.39, "Si": 0.0, "Hf": 0.61, "Sm": 0.0, "Rb": 0.0}, "threshold_shift_V": -0.147, "largest_force_left_eV_per_angstrom": 0.079, "dopants": {"Rb": {"effective_coordination_number": 5.81, "oxygen_bond_angstrom": 2.934, "share_of_its_oxygens_on_Si": 0.83, "share_of_its_oxygens_on_Hf": 0.25}, "Sm": {"effective_coordination_number": 5.33, "oxygen_bond_angstrom": 2.316, "share_of_its_oxygens_on_Si": 0.54, "share_of_its_oxygens_on_Hf": 0.54}}, "Si_O_Si_bridges": 40, "oxygens_on_one_Si": 16, "O_O_bonds": 0}, "structure_from_the_learned_potentials": {"cell_angstrom": [10.5, 10.5, 29.0], "elements": "O O O O O Si O Si O O O O Si O Si O Si O Si O O O O Si O Si Si Si O Si O O O Si O Si Si O Si Si O O Si O O Si O Si O O O O O O O Si Si O O O O Si O O O O O O Si O O Si O Hf O O O O Hf Hf O O Hf O O Hf O O Hf O Hf O O O O O Hf O Hf O O O O O O O Hf O O O Hf Hf Hf O O Hf O Hf Hf O O O Hf Hf Hf O O O O O O Hf Hf Hf O O Hf O O O O O O Hf Sm Sm O Sm O O O O Sm O Rb Sm O Sm Rb O O O", "tags": "000101110101011001100000000101101110000000101101110011000101111110111101122221211211221121212222121122221221211221121212221111222112111211111212111111111111111111", "positions_angstrom": [[1.98, 3.914, 7.769], [7.871, 2.614, 7.887], [5.545, 5.747, 6.391], [4.448, 6.699, 9.049], [4.013, 0.08, 5.811], [1.07, 1.668, 11.799], [5.656, 4.852, 10.633], [1.881, 4.715, 11.172], [9.98, 6.447, 5.009], [9.979, 5.074, 12.291], [4.756, 4.007, 8.159], [7.3, 1.206, 12.524], [0.583, 4.335, 8.499], [8.196, 7.486, 13.867], [4.403, 9.482, 11.257], [0.914, 9.46, 8.749], [7.845, 2.907, 6.272], [5.295, 2.904, 12.539], [2.084, 10.465, 9.358], [8.814, 4.104, 5.751], [8.344, 1.584, 5.437], [6.611, 7.559, 8.068], [1.002, 4.284, 5.356], [5.262, 9.753, 6.427], [1.362, 9.98, 6.235], [8.335, 0.04, 5.959], [10.143, 5.045, 5.85], [8.598, 0.818, 11.583], [5.351, 8.254, 5.804], [7.577, 3.331, 16.813], [1.542, 3.223, 11.772], [2.798, 0.661, 8.063], [8.144, 6.538, 11.011], [8.81, 8.296, 15.219], [1.842, 0.837, 12.921], [9.176, 7.733, 5.648], [5.084, 4.227, 6.589], [10.095, 8.07, 6.945], [2.203, 3.553, 6.181], [0.196, 9.522, 7.3], [6.27, 3.27, 6.021], [4.989, 9.603, 8.014], [5.688, 1.327, 12.752], [9.394, 0.018, 7.214], [8.428, 1.4, 10.066], [4.517, 5.04, 9.465], [2.123, 1.965, 5.876], [5.827, 4.406, 12.199], [6.308, 3.646, 15.818], [1.385, 1.03, 10.322], [6.756, 10.362, 6.298], [8.835, 9.25, 5.03], [0.828, 5.092, 9.917], [7.801, 9.541, 15.387], [10.26, 2.956, 8.672], [2.582, 0.539, 6.463], [6.294, 7.138, 6.521], [3.097, 9.536, 10.269], [7.734, 7.048, 5.84], [8.354, 7.157, 16.338], [8.444, 4.033, 10.193], [8.635, 5.048, 11.491], [5.613, 8.726, 10.333], [2.268, 5.802, 12.299], [8.657, 9.709, 11.554], [10.331, 5.324, 7.452], [9.965, 1.537, 12.121], [3.207, 4.524, 10.211], [8.739, 2.759, 9.249], [6.955, 6.027, 18.737], [3.7, 4.014, 5.773], [5.307, 8.131, 8.848], [5.34, 2.453, 20.348], [1.743, 7.361, 22.463], [5.241, 0.678, 23.991], [10.493, 0.991, 22.164], [5.24, 3.485, 23.928], [4.086, 4.414, 17.739], [8.744, 2.111, 22.458], [5.501, 1.077, 18.927], [10.168, 10.394, 18.767], [1.741, 0.678, 23.986], [3.476, 3.726, 19.739], [1.84, 10.496, 16.772], [5.244, 8.738, 23.937], [5.244, 7.362, 22.467], [6.097, 8.536, 17.857], [3.296, 8.905, 15.186], [3.494, 10.026, 23.562], [4.873, 10.024, 19.86], [10.495, 10.028, 23.56], [5.315, 0.958, 16.921], [3.492, 0.992, 22.17], [8.743, 5.926, 23.988], [5.238, 5.924, 23.99], [6.997, 8.77, 21.985], [1.632, 0.997, 18.453], [10.493, 6.244, 22.168], [8.872, 1.354, 18.567], [5.171, 7.549, 20.3], [1.741, 5.924, 23.984], [3.492, 6.245, 22.168], [1.739, 3.485, 23.923], [6.992, 6.246, 22.175], [1.807, 4.776, 19.61], [3.486, 3.514, 21.973], [10.49, 4.774, 23.553], [10.416, 8.508, 15.337], [10.492, 8.765, 21.982], [9.092, 4.902, 19.566], [0.204, 3.694, 19.909], [3.489, 4.775, 23.554], [5.242, 2.11, 22.461], [1.712, 7.528, 20.41], [1.775, 2.271, 20.342], [6.994, 10.028, 23.566], [0.105, 7.504, 18.101], [1.742, 2.11, 22.454], [6.725, 8.712, 19.689], [1.746, 8.736, 23.932], [8.741, 3.486, 23.927], [10.488, 3.516, 21.97], [1.726, 8.204, 16.371], [4.48, 2.851, 16.566], [0.147, 8.655, 19.742], [7.32, 0.167, 19.172], [6.991, 3.519, 21.975], [6.993, 0.996, 22.177], [8.744, 8.737, 23.94], [3.173, 7.878, 17.985], [5.05, 4.954, 20.099], [6.991, 4.776, 23.559], [6.864, 4.293, 19.977], [3.384, 8.573, 19.859], [8.673, 7.884, 19.958], [8.748, 0.679, 23.988], [8.85, 6.328, 18.104], [0.173, 2.455, 18.275], [3.019, 2.591, 15.429], [8.83, 2.362, 20.298], [2.138, 6.545, 15.493], [3.501, 8.768, 21.981], [8.407, 1.971, 16.7], [8.744, 7.364, 22.468], [2.853, 0.536, 14.715], [7.073, 5.75, 14.825], [3.523, 2.006, 18.408], [7.296, 8.15, 11.939], [5.128, 0.701, 14.146], [8.479, 4.678, 16.725], [1.922, 9.961, 19.694], [5.427, 6.934, 15.618], [5.738, 9.436, 15.841], [7.43, 4.522, 12.584], [0.332, 7.721, 11.374], [4.936, 6.494, 17.774], [6.87, 3.051, 18.331], [3.587, 6.872, 13.885], [0.712, 4.231, 14.547], [4.412, 8.515, 12.529], [5.269, 5.492, 13.28], [4.951, 0.47, 11.547]]}, "structure_after_r2SCAN": {"cell_angstrom": [10.5, 10.5, 29.0], "elements": "O O O O O Si O Si O O O O Si O Si O Si O Si O O O O Si O Si Si Si O Si O O O Si O Si Si O Si Si O O Si O O Si O Si O O O O O O O Si Si O O O O Si O O O O O O Si O O Si O Hf O O O O Hf Hf O O Hf O O Hf O O Hf O Hf O O O O O Hf O Hf O O O O O O O Hf O O O Hf Hf Hf O O Hf O Hf Hf O O O Hf Hf Hf O O O O O O Hf Hf Hf O O Hf O O O O O O Hf Sm Sm O Sm O O O O Sm O Rb Sm O Sm Rb O O O", "tags": "000101110101011001100000000101101110000000101101110011000101111110111101122221211211221121212222121122221221211221121212221111222112111211111212111111111111111111", "positions_angstrom": [[1.98, 3.914, 7.769], [7.871, 2.614, 7.887], [5.545, 5.747, 6.391], [4.359, 6.735, 8.927], [4.013, 0.08, 5.811], [1.036, 1.735, 11.677], [5.708, 5.024, 10.483], [1.886, 4.745, 11.139], [9.98, 6.447, 5.009], [10.023, 5.083, 12.192], [4.756, 4.007, 8.159], [7.329, 1.208, 12.474], [0.583, 4.335, 8.499], [8.358, 7.494, 13.654], [4.4, 9.575, 11.197], [0.914, 9.46, 8.749], [7.845, 2.907, 6.272], [5.382, 2.987, 12.261], [2.042, 10.513, 9.34], [8.814, 4.104, 5.751], [8.344, 1.584, 5.437], [6.611, 7.559, 8.068], [1.002, 4.284, 5.356], [5.262, 9.753, 6.427], [1.362, 9.98, 6.235], [8.335, 0.04, 5.959], [10.143, 5.045, 5.85], [8.653, 0.918, 11.55], [5.351, 8.254, 5.804], [7.462, 3.457, 16.595], [1.615, 3.247, 11.749], [2.798, 0.661, 8.063], [8.297, 6.638, 10.844], [8.833, 8.413, 14.964], [1.76, 0.723, 12.665], [9.176, 7.733, 5.648], [5.084, 4.227, 6.589], [10.095, 8.07, 6.945], [2.203, 3.553, 6.181], [0.196, 9.522, 7.3], [6.27, 3.27, 6.021], [4.989, 9.603, 8.014], [5.716, 1.423, 12.56], [9.394, 0.018, 7.214], [8.395, 1.462, 10.046], [4.495, 5.098, 9.391], [2.123, 1.965, 5.876], [5.861, 4.515, 12.021], [6.196, 3.736, 15.601], [1.284, 1.138, 10.177], [6.756, 10.362, 6.298], [8.835, 9.25, 5.03], [0.85, 5.112, 9.886], [7.799, 9.647, 14.956], [10.26, 2.956, 8.672], [2.582, 0.539, 6.463], [6.294, 7.138, 6.521], [3.045, 9.621, 10.287], [7.734, 7.048, 5.84], [8.334, 7.359, 16.151], [8.448, 4.113, 10.101], [8.699, 5.142, 11.366], [5.526, 8.686, 10.301], [2.22, 5.869, 12.233], [8.883, 9.831, 11.489], [10.331, 5.324, 7.452], [9.948, 1.754, 12.07], [3.243, 4.578, 10.218], [8.737, 2.8, 9.224], [6.882, 6.216, 18.556], [3.7, 4.014, 5.773], [5.27, 8.127, 8.798], [5.202, 2.61, 20.111], [1.624, 7.544, 22.22], [5.122, 0.861, 23.747], [10.374, 1.174, 21.921], [5.121, 3.668, 23.685], [3.947, 4.497, 17.507], [8.625, 2.294, 22.214], [5.392, 1.241, 18.685], [10.052, 10.575, 18.557], [1.622, 0.861, 23.742], [3.366, 3.865, 19.487], [1.717, 10.634, 16.599], [5.126, 8.921, 23.693], [5.125, 7.545, 22.224], [6.064, 8.708, 17.628], [3.206, 8.972, 15.069], [3.375, 10.21, 23.319], [4.789, 10.196, 19.633], [10.376, 10.212, 23.317], [5.172, 1.091, 16.692], [3.374, 1.176, 21.927], [8.625, 6.109, 23.744], [5.12, 6.108, 23.747], [6.878, 8.953, 21.742], [1.505, 1.161, 18.232], [10.374, 6.428, 21.925], [8.762, 1.527, 18.34], [5.056, 7.726, 20.06], [1.623, 6.108, 23.74], [3.374, 6.428, 21.924], [1.62, 3.668, 23.68], [6.874, 6.429, 21.932], [1.705, 4.936, 19.351], [3.368, 3.698, 21.73], [10.372, 4.957, 23.309], [10.422, 8.65, 15.12], [10.374, 8.948, 21.739], [8.999, 5.075, 19.343], [0.104, 3.867, 19.661], [3.37, 4.958, 23.311], [5.123, 2.294, 22.218], [1.609, 7.714, 20.181], [1.653, 2.448, 20.111], [6.875, 10.211, 23.323], [0.036, 7.694, 17.895], [1.623, 2.293, 22.211], [6.621, 8.897, 19.455], [1.627, 8.919, 23.688], [8.623, 3.67, 23.683], [10.369, 3.699, 21.726], [1.643, 8.299, 16.233], [4.36, 2.972, 16.32], [0.052, 8.847, 19.524], [7.22, 0.344, 18.944], [6.872, 3.702, 21.732], [6.874, 1.179, 21.933], [8.626, 8.92, 23.696], [3.075, 8.09, 17.814], [4.948, 5.112, 19.806], [6.872, 4.959, 23.316], [6.779, 4.472, 19.739], [3.278, 8.787, 19.653], [8.581, 8.055, 19.721], [8.629, 0.862, 23.744], [8.764, 6.534, 17.918], [0.056, 2.636, 18.033], [2.927, 2.778, 15.15], [8.713, 2.54, 20.065], [2.092, 6.594, 15.485], [3.383, 8.952, 21.737], [8.301, 2.105, 16.46], [8.625, 7.547, 22.225], [2.766, 0.619, 14.517], [7.094, 5.826, 14.633], [3.4, 2.133, 18.179], [7.407, 8.3, 11.781], [5.076, 0.872, 13.94], [8.344, 4.822, 16.539], [1.803, 10.156, 19.5], [5.395, 7.068, 15.401], [5.688, 9.547, 15.529], [7.451, 4.677, 12.433], [0.437, 7.807, 11.248], [4.796, 6.62, 17.59], [6.776, 3.195, 18.114], [3.543, 6.942, 13.78], [0.604, 4.348, 14.507], [4.42, 8.74, 12.552], [5.24, 5.526, 13.119], [5.036, 0.549, 11.34]]}, "notes_on_the_results": {"known_limit": "Where our DFT code holds a lanthanide's 4f shell in the core, it uses pslibrary's PAW files with an added f projector. That projector was set by agreement with VASP, so a repeat in VASP isn't wholly independent. "}, "run_times": ["melt and quench of 2 cells with the learned potential PET-MAD, 64 runs (162 atoms): 2,104 to 6,999 s each on 4 vCPUs (AMD EPYC, Intel Xeon).", "r²SCAN relaxation in our DFT code, 127 runs (162 atoms): 196 to 1,359 s each on 16 vCPUs (AMD EPYC, Intel Xeon).", "HSE06 single point in our DFT code, 4 runs (162 atoms): 490 to 1,117 s each on 16 vCPUs (AMD EPYC, Intel Xeon)."]}